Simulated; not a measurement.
{"formula": "MgTa2N4", "space_group": "Cmcm", "property": "lattice thermal conductivity", "of": {"temperature_K": 300}, "method": {"name": "harmonic phonons by finite displacements in r²SCAN", "program": "Our DFT code for the forces and phonopy 4.13 for the interpolation, with our own scripts for the force constants and sums", "known_error": "In our tests of r²SCAN, 11 of 136 crystals with a measured structure had an imaginary mode, and in 7 crystals whose lowest mode was at 20i to 73i cm⁻¹, VASP's lay within 9 cm⁻¹ of it."}, "notes": ["Wavevectors q are in the reciprocal axes of the conventional cell. After ≡ comes the shortest equivalent one.", "The values leave out spin–orbit coupling."], "structure": {"cell": {"a": 3.017, "b": 9.892, "c": 10.418}, "sites": [["Mg", "4c", 0, 0.1127, 0.25], ["Ta", "8f", 0, 0.3682, 0.0811], ["N", "4a", 0, 0, 0], ["N", "4c", 0, 0.4583, 0.25], ["N", "8f", 0, 0.2631, 0.6142]], "relaxed_in": "r²SCAN", "starting_structure": "a calculated one from the Alexandria database"}, "values": {"conductivity_W_per_m_K": null}, "ground_state": {"method": "r²SCAN", "program": "our DFT code", "energy_above_hull_meV_per_atom": 89, "magnetic_order": "none"}, "notes_on_the_results": {"notes": ["No conductivity was calculated, since the Boltzmann equation needs every phonon to be real.", "There are imaginary modes at 4 of the 14 wavevectors that were calculated. The lowest calculated mode is 31i cm⁻¹ at the zone-boundary point q = (1, 0, 0) ≡ (0, 1, 0). It has 94% of its kinetic energy on Ta, and moves the atoms mostly along a. Ta moves furthest. So the crystal would distort at 0 K, unless zero-point motion prevents it. Heat can make such a structure stable, which harmonic phonons can't show.", "The remaining notes are on the crystal's structure and ground state.", "At its size, the gap in r²SCAN is typically 20 to 40% too narrow, by our tests, and can be under half the real one."]}, "run_times": {"this_property": ["Our DFT code, r²SCAN single point (14 atoms, 384 k-points): 30 s on 4 vCPUs (AMD EPYC).", "Our DFT code, r²SCAN single point, 134 runs: from 20 s (14 atoms, 384 k-points) to 3.5 min (56 atoms, 96 k-points) on 16 vCPUs, summing to 3.1 h.", "Our DFT code, r²SCAN DFPT permittivity and Born charges with their ground state (14 atoms, 180 k-points, 900-point k-mesh for the density and further k-points of its own for the field's response): 65 s on 16 vCPUs (AMD EPYC).", "phonopy, phonon spectrum and thermal properties from given force constants (14 atoms): 12 s on 4 vCPUs (Intel Xeon).", "phonopy, phonon density of states from given force constants (14 atoms): 6 s on 4 vCPUs (Intel Xeon).", "Together these used 50 vCPU-hours."]}}